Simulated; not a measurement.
{"formula": "RbAsO2", "space_group": "Pbcm", "property": "Seebeck coefficient against doping and temperature", "of": {"carriers": "electrons"}, "method": {"name": "Boltzmann equation at a constant relaxation time, on HSE06's bands with spin–orbit coupling, as our own script fitted them to its levels and r²SCAN's", "program": "The DFT code and BoltzTraP2 26.3.1", "known_error": "In our only tests with gaps over 1 eV in r²SCAN, on three oxides and TiCoSb, whose gaps reach 2.2 eV, it fell short of all 14 measured coefficients, typically by a third."}, "notes": ["BoltzTraP2 interpolated the bands from 293 k-points that symmetry leaves distinct, and misses further points near the edges by about 1 meV.", "Each mass is that of one parabolic band with as many electrons and the same conductivity or Seebeck coefficient.", "While one sign of carrier conducts, the coefficient depends on how the relaxation time changes with energy, and not on its length. The second set of values has scattering in proportion to the density of states, which in doped crystals missed measurements by more, nearly always falling short, and sometimes had the wrong sign.", "Doping only moves the Fermi level in the static crystal's bands, which is crude at 10²¹ per cm³. Phonon drag and polarons are left out, and whether the crystal can be so doped or so heated isn't calculated.", "The remaining notes are on the crystal's structure and ground state.", "The gap in r²SCAN is typically 20 to 30% too narrow, by our tests."], "caution": "Some of these results are doubtful; see the notes after them.", "structure": {"cell": {"a": 7.433, "b": 7.807, "c": 5.486}, "sites": [["Rb", "4d", 0.139, 0.1011, 0.25], ["As", "4d", 0.3494, 0.6357, 0.25], ["O", "4c", 0.7688, 0.25, 0], ["O", "4d", 0.2236, 0.4558, 0.25]], "relaxed_in": "r²SCAN", "starting_structure": "a measured one from the Crystallography Open Database"}, "values": {"net_doping_per_cm3": [1e+18, 1e+19, 1e+20, 1e+21], "seebeck_coefficient_microvolt_per_K": {"300 K": [-726, -528, -330, -137], "600 K": [-788, -590, -392, -195], "900 K": [-824, -625, -427, -229]}, "seebeck_coefficient_with_scattering_by_density_of_states_microvolt_per_K": {"300 K": [-708, -510, -312, -119], "600 K": [-767, -569, -371, -175], "900 K": [-819, -621, -423, -230]}, "seebeck_coefficient_by_axis_microvolt_per_K": {"a": {"300 K": [-813, -615, -420, -236], "600 K": [-874, -676, -477, -270], "900 K": [-871, -673, -474, -268]}, "b": {"300 K": [-726, -528, -329, -133], "600 K": [-782, -584, -385, -188], "900 K": [-814, -616, -417, -219]}, "c": {"300 K": [-725, -526, -329, -137], "600 K": [-790, -591, -393, -197], "900 K": [-828, -630, -432, -235]}}, "conductivity_over_relaxation_time_1e18_per_ohm_m_s": {"300 K": [0.011, 0.11, 1.1, 10], "600 K": [0.0095, 0.095, 0.95, 9.1], "900 K": [0.0083, 0.083, 0.83, 7.9]}, "conductivity_over_relaxation_time_by_axis_1e18_per_ohm_m_s": {"a": {"300 K": [0.00037, 0.0037, 0.037, 0.49], "600 K": [0.00071, 0.0071, 0.072, 0.83], "900 K": [0.00085, 0.0085, 0.086, 0.9]}, "b": {"300 K": [0.015, 0.15, 1.5, 15], "600 K": [0.013, 0.13, 1.3, 12], "900 K": [0.011, 0.11, 1.1, 10]}, "c": {"300 K": [0.017, 0.17, 1.7, 16], "600 K": [0.015, 0.15, 1.5, 14], "900 K": [0.013, 0.13, 1.3, 13]}}, "fermi_level_above_the_conduction_band_bottom_eV": {"300 K": [-0.16, -0.1, -0.04, 0.04], "600 K": [-0.37, -0.25, -0.13, 0.0], "900 K": [-0.6, -0.42, -0.24, -0.04]}, "conductivity_mass_in_electron_masses": {"300 K": [2.6, 2.6, 2.6, 2.7], "600 K": [3.0, 3.0, 3.0, 3.1], "900 K": [3.4, 3.4, 3.4, 3.6]}, "seebeck_mass_in_electron_masses": {"300 K": [6.1, 6.1, 6.0, 5.3], "600 K": [4.9, 4.9, 4.9, 4.6], "900 K": [4.3, 4.3, 4.3, 4.1]}, "highest_power_factor_over_relaxation_time_1e10_W_per_m_K2_s": {"300 K": 20, "600 K": 34, "900 K": 42}, "doping_at_that_power_factor_per_cm3": {"300 K": 7e+20, "600 K": 1e+21, "900 K": 1e+21}, "seebeck_coefficient_at_that_power_factor_microvolt_per_K": {"300 K": -171, "600 K": -195, "900 K": -229}, "gap_of_these_bands_eV": 5.17}, "ground_state": {"method": "r²SCAN", "program": "dft", "energy_above_hull_meV_per_atom": 0, "magnetic_order": "none"}, "notes_on_the_results": {"notes": ["The bands are r²SCAN's, corrected by a fit to HSE06's own levels at 38 k-points. Near the edges the fit misses a point that is left out of it by about 4 meV, on average.", "The bands have a gap of 5.17 eV, against a gap of 4.31 eV in r²SCAN with spin–orbit coupling.", "Within 0.3 eV of their bottom, the conduction bands have minima at the zone-boundary point k = (0, 0, 0.5) (one valley, shared by 2 bands), at the zone-boundary point k = (0.5, 0, 0) (one valley, 0.11 eV higher), at a point near k = (0.5, 0.5, 0.26) (2 valleys, 0.14 eV higher) and at a point near k = (0.5, 0, 0.26) (2 valleys, 0.28 eV higher). Here k is in the reciprocal axes of the conventional cell. Valleys with a barrier of under 15 meV between them count as one.", "The values without an axis are for grains of all orientations side by side. It can conduct under 5% as well along a as it does at best, so the coefficient there is of little use.", "The highest power factor is sought among the dopings of 10¹⁷ to 10²¹ per cm³ that give the coefficient the carriers' own sign, and leave the Fermi level within 0.5 eV of the gap. At 600 and 900 K it is still rising at one of those limits."]}, "run_times": {"this_property": ["r²SCAN+SOC single point with band energies, 7 runs (16 atoms, 45 k-points): from 8 s (bands at 14 k-points) to 35 s (bands at 71 k-points) on 16 vCPUs, summing to 2.5 min.", "Gaussian-process model of a hybrid's correction to the bands, 3 runs: 2 s each on 4 vCPUs (AMD EPYC), summing to 6 s.", "HSE06+SOC single point with band energies, 4 runs (16 atoms, 3×3×3 k-mesh, light settings): from 58 s (bands at 6 k-points) to 85 s (bands at 9 k-points) on 32 vCPUs (Intel Xeon), summing to 4.9 min.", "BoltzTraP2, band interpolation and Boltzmann transport (16 atoms, 12 bands, 293 irreducible k-points): 5 s on 4 vCPUs (AMD EPYC).", "BoltzTraP2, band interpolation and search for valleys (16 atoms, 12 bands, 293 irreducible k-points): 2 s on 4 vCPUs (AMD EPYC).", "Together these used 3.3 vCPU-hours."]}}